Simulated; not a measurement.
{"material": "amorphous Zr₀.₈Si₀.₂O₁.₇₁N₀.₁₉ on GaN", "family": "amorphous insulators on GaN and silicon carbide", "design": {"channel": "GaN", "host": "Zr", "guest": "Si", "share": 0.2, "nitrogen": 0.1}, "what": "one periodic stack of amorphous Zr₀.₈Si₀.₂O₁.₇₁N₀.₁₉ and GaN(0001), with two interfaces", "formula": "Ga120Zr30H18N128O73Si8", "method": "Quenched from the melt with the learned potential PET-MAD, and partly relaxed in r²SCAN with the channel's inner planes held. The barriers use this stack's line-up, HSE06 edges for the channel, and dielectric-dependent PBE0 edges for the vibrating glass. The channel is two mirrored halves, whose backs are capped with hydrogen and face each other across a gap.", "check_against_measurements": {"summary": "Barriers for holes were compared with 18 photoemission values from three groups, mostly of simple oxides on GaN. A change of insulator within one group's values was 0.63 eV off, against 1.03 eV for predicting no change, but among the metal oxides alone it was hardly better than predicting no change. Barriers for electrons failed the same check (1.6 eV off, no better than no change), and oxynitrides, the interface's own dipole and the other properties are unchecked.", "properties": {"barrier for holes": {"bar": "missed, with an error in a change of 0.63 eV, where 0.5 was allowed and predicting no change gives 1.03", "least_change_taken_as_resolved": "0.65 eV"}}, "failed": {"barrier for electrons": "an error in a change of 1.63 eV, against a bar of 0.50 and 1.60 for predicting no change"}}, "caveats": ["The hybrid's gaps of these glasses can miss those of real films by about 2 eV either way. Silica's is 9.9 eV against a measured 8.9 (Afanas'ev and Stesmans, 2000), and MgO's barriers on GaN are 2.3 eV for holes and 0.1 for electrons, against a measured 1.2 and 2.8 (Supardan and colleagues, 2019)."], "caution": "Some of these results are doubtful; see the notes after them.", "against_photoemission": "This very pair wasn't compared. In the check's ZrO₂ on GaN, the insulator's conduction edge over the channel's valence edge is 0.32 eV below one group's measured value, and the barrier for holes is 0.75 eV above one group's measured value. Nitrogen moves the valence edge, and this design may miss by another amount.", "quench_ps": 13.8, "barriers_ev": {"electrons": 1.285, "holes": 0.746}, "r2scan_gap_at_one_k_point_ev": 1.99, "largest_force_left_ev_angstrom": 0.129, "structure_from_learned_potential": {"lattice_angstrom": [[9.567, 5.524, 0.0], [-9.567, 5.524, 0.0], [0.0, 0.0, 46.159]], "sites_fractional": [["Ga", 0.9999, 0.4976, 0.6091], ["Ga", 0.1731, 0.8339, 0.6098], ["Ga", 0.006, 0.0013, 0.6075], ["Ga", 0.1676, 0.3339, 0.6057], ["Ga", 0.3376, 0.668, 0.6084], ["Ga", 0.3334, 0.164, 0.606], ["Ga", 0.5022, 0.4981, 0.6047], ["Ga", 0.6684, 0.8316, 0.6078], ["Ga", 0.5025, 0.0014, 0.6058], ["Ga", 0.665, 0.3349, 0.6079], ["Ga", 0.838, 0.6692, 0.6082], ["Ga", 0.8345, 0.1705, 0.6093], ["N", 0.1686, 0.6645, 0.595], ["N", 0.334, 0.9983, 0.5931], ["N", 0.1682, 0.1674, 0.5931], ["N", 0.3355, 0.5018, 0.5935], ["N", 0.5039, 0.8331, 0.5935], ["N", 0.4993, 0.3304, 0.5926], ["N", 0.6709, 0.6668, 0.5935], ["N", 0.8356, 0.0024, 0.5958], ["N", 0.67, 0.1702, 0.5943], ["N", 0.8344, 0.5005, 0.5946], ["N", 0.006, 0.8343, 0.594], ["N", 0.9987, 0.333, 0.5931], ["Ga", 0.1667, 0.6663, 0.5523], ["Ga", 0.3326, 0.999, 0.5513], ["Ga", 0.1667, 0.1666, 0.5511], ["Ga", 0.3333, 0.5007, 0.5512], ["Ga", 0.5004, 0.8327, 0.5514], ["Ga", 0.5001, 0.3325, 0.5508], ["Ga", 0.6681, 0.6672, 0.5513], ["Ga", 0.8338, 0.0009, 0.5523], ["Ga", 0.6678, 0.1676, 0.5518], ["Ga", 0.8338, 0.5002, 0.5521], ["Ga", 0.0012, 0.8333, 0.5519], ["Ga", 0.9991, 0.3335, 0.5515], ["N", 0.0, 0.5, 0.5377], ["N", 0.1667, 0.8333, 0.5377], ["N", 0.0, 0.0, 0.5377], ["N", 0.1667, 0.3333, 0.5377], ["N", 0.3333, 0.6667, 0.5377], ["N", 0.3333, 0.1667, 0.5377], ["N", 0.5, 0.5, 0.5377], ["N", 0.6667, 0.8333, 0.5377], ["N", 0.5, 0.0, 0.5377], ["N", 0.6667, 0.3333, 0.5377], ["N", 0.8333, 0.6667, 0.5377], ["N", 0.8333, 0.1667, 0.5377], ["Ga", 0.0, 0.5, 0.4953], ["Ga", 0.1667, 0.8333, 0.4953], ["Ga", 0.0, 0.0, 0.4953], ["Ga", 0.1667, 0.3333, 0.4953], ["Ga", 0.3333, 0.6667, 0.4953], ["Ga", 0.3333, 0.1667, 0.4953], ["Ga", 0.5, 0.5, 0.4953], ["Ga", 0.6667, 0.8333, 0.4953], ["Ga", 0.5, 0.0, 0.4953], ["Ga", 0.6667, 0.3333, 0.4953], ["Ga", 0.8333, 0.6667, 0.4953], ["Ga", 0.8333, 0.1667, 0.4953], ["N", 0.1667, 0.6667, 0.4814], ["N", 0.3333, 1.0, 0.4814], ["N", 0.1667, 0.1667, 0.4814], ["N", 0.3333, 0.5, 0.4814], ["N", 0.5, 0.8333, 0.4814], ["N", 0.5, 0.3333, 0.4814], ["N", 0.6667, 0.6667, 0.4814], ["N", 0.8333, 1.0, 0.4814], ["N", 0.6667, 0.1667, 0.4814], ["N", 0.8333, 0.5, 0.4814], ["N", 0.0, 0.8333, 0.4814], ["N", 1.0, 0.3333, 0.4814], ["Ga", 0.1667, 0.6667, 0.439], ["Ga", 0.3333, 1.0, 0.439], ["Ga", 0.1667, 0.1667, 0.439], ["Ga", 0.3333, 0.5, 0.439], ["Ga", 0.5, 0.8333, 0.439], ["Ga", 0.5, 0.3333, 0.439], ["Ga", 0.6667, 0.6667, 0.439], ["Ga", 0.8333, 1.0, 0.439], ["Ga", 0.6667, 0.1667, 0.439], ["Ga", 0.8333, 0.5, 0.439], ["Ga", 0.0, 0.8333, 0.439], ["Ga", 1.0, 0.3333, 0.439], ["N", 0.0, 0.5, 0.4252], ["N", 0.1667, 0.8333, 0.4252], ["N", 0.0, 0.0, 0.4252], ["N", 0.1667, 0.3333, 0.4252], ["N", 0.3333, 0.6667, 0.4252], ["N", 0.3333, 0.1667, 0.4252], ["N", 0.5, 0.5, 0.4252], ["N", 0.6667, 0.8333, 0.4252], ["N", 0.5, 0.0, 0.4252], ["N", 0.6667, 0.3333, 0.4252], ["N", 0.8333, 0.6667, 0.4252], ["N", 0.8333, 0.1667, 0.4252], ["Ga", 0.0, 0.5, 0.3828], ["Ga", 0.1667, 0.8333, 0.3828], ["Ga", 0.0, 0.0, 0.3828], ["Ga", 0.1667, 0.3333, 0.3828], ["Ga", 0.3333, 0.6667, 0.3828], ["Ga", 0.3333, 0.1667, 0.3828], ["Ga", 0.5, 0.5, 0.3828], ["Ga", 0.6667, 0.8333, 0.3828], ["Ga", 0.5, 0.0, 0.3828], ["Ga", 0.6667, 0.3333, 0.3828], ["Ga", 0.8333, 0.6667, 0.3828], ["Ga", 0.8333, 0.1667, 0.3828], ["N", 0.1667, 0.6667, 0.3689], ["N", 0.3333, 1.0, 0.3689], ["N", 0.1667, 0.1667, 0.3689], ["N", 0.3333, 0.5, 0.3689], ["N", 0.5, 0.8333, 0.3689], ["N", 0.5, 0.3333, 0.3689], ["N", 0.6667, 0.6667, 0.3689], ["N", 0.8333, 1.0, 0.3689], ["N", 0.6667, 0.1667, 0.3689], ["N", 0.8333, 0.5, 0.3689], ["N", 0.0, 0.8333, 0.3689], ["N", 1.0, 0.3333, 0.3689], ["H", 0.3333, 1.0, 0.3468], ["H", 0.1667, 0.1667, 0.3468], ["H", 0.3333, 0.5, 0.3468], ["H", 0.5, 0.8333, 0.3468], ["H", 0.6667, 0.6667, 0.3468], ["H", 0.6667, 0.1667, 0.3468], ["H", 0.8333, 0.5, 0.3468], ["H", 0.0, 0.8333, 0.3468], ["H", 1.0, 0.3333, 0.3468], ["Ga", 0.9966, 0.4996, 0.9996], ["Ga", 0.1634, 0.8331, 0.0002], ["Ga", 0.9985, 0.0032, 0.0011], ["Ga", 0.1657, 0.3357, 0.9983], ["Ga", 0.3297, 0.6695, 0.0003], ["Ga", 0.3276, 0.1696, 0.9989], ["Ga", 0.5071, 0.5008, 0.9994], ["Ga", 0.66, 0.8276, 0.9973], ["Ga", 0.4983, 0.0008, 0.0071], ["Ga", 0.6643, 0.3335, 0.0013], ["Ga", 0.8391, 0.6753, 0.9996], ["Ga", 0.8325, 0.165, 0.9976], ["N", 0.161, 0.666, 0.0147], ["N", 0.3323, 0.0037, 0.0133], ["N", 0.165, 0.1713, 0.0146], ["N", 0.3384, 0.5034, 0.0122], ["N", 0.4982, 0.8338, 0.0141], ["N", 0.4983, 0.3322, 0.0142], ["N", 0.6679, 0.6679, 0.0132], ["N", 0.824, 0.9959, 0.0129], ["N", 0.6674, 0.1678, 0.0136], ["N", 0.8311, 0.502, 0.0132], ["N", 0.0011, 0.8379, 0.0159], ["N", 0.9975, 0.3329, 0.0135], ["Ga", 0.1654, 0.6664, 0.0563], ["Ga", 0.3311, 0.0006, 0.0566], ["Ga", 0.1663, 0.1675, 0.0562], ["Ga", 0.3339, 0.4996, 0.0553], ["Ga", 0.5003, 0.8316, 0.0568], ["Ga", 0.4994, 0.3332, 0.0562], ["Ga", 0.6673, 0.667, 0.0557], ["Ga", 0.8318, 0.9991, 0.0554], ["Ga", 0.6692, 0.1685, 0.0568], ["Ga", 0.8341, 0.5014, 0.0558], ["Ga", 0.9999, 0.8338, 0.0568], ["Ga", 0.0002, 0.3333, 0.0556], ["N", 0.0, 0.5, 0.0701], ["N", 0.1667, 0.8333, 0.0701], ["N", 0.0, 0.0, 0.0701], ["N", 0.1667, 0.3333, 0.0701], ["N", 0.3333, 0.6667, 0.0701], ["N", 0.3333, 0.1667, 0.0701], ["N", 0.5, 0.5, 0.0701], ["N", 0.6667, 0.8333, 0.0701], ["N", 0.5, 0.0, 0.0701], ["N", 0.6667, 0.3333, 0.0701], ["N", 0.8333, 0.6667, 0.0701], ["N", 0.8333, 0.1667, 0.0701], ["Ga", 0.0, 0.5, 0.1125], ["Ga", 0.1667, 0.8333, 0.1125], ["Ga", 0.0, 0.0, 0.1125], ["Ga", 0.1667, 0.3333, 0.1125], ["Ga", 0.3333, 0.6667, 0.1125], ["Ga", 0.3333, 0.1667, 0.1125], ["Ga", 0.5, 0.5, 0.1125], ["Ga", 0.6667, 0.8333, 0.1125], ["Ga", 0.5, 0.0, 0.1125], ["Ga", 0.6667, 0.3333, 0.1125], ["Ga", 0.8333, 0.6667, 0.1125], ["Ga", 0.8333, 0.1667, 0.1125], ["N", 0.1667, 0.6667, 0.1264], ["N", 0.3333, 1.0, 0.1264], ["N", 0.1667, 0.1667, 0.1264], ["N", 0.3333, 0.5, 0.1264], ["N", 0.5, 0.8333, 0.1264], ["N", 0.5, 0.3333, 0.1264], ["N", 0.6667, 0.6667, 0.1264], ["N", 0.8333, 1.0, 0.1264], ["N", 0.6667, 0.1667, 0.1264], ["N", 0.8333, 0.5, 0.1264], ["N", 0.0, 0.8333, 0.1264], ["N", 1.0, 0.3333, 0.1264], ["Ga", 0.1667, 0.6667, 0.1688], ["Ga", 0.3333, 1.0, 0.1688], ["Ga", 0.1667, 0.1667, 0.1688], ["Ga", 0.3333, 0.5, 0.1688], ["Ga", 0.5, 0.8333, 0.1688], ["Ga", 0.5, 0.3333, 0.1688], ["Ga", 0.6667, 0.6667, 0.1688], ["Ga", 0.8333, 1.0, 0.1688], ["Ga", 0.6667, 0.1667, 0.1688], ["Ga", 0.8333, 0.5, 0.1688], ["Ga", 0.0, 0.8333, 0.1688], ["Ga", 1.0, 0.3333, 0.1688], ["N", 0.0, 0.5, 0.1827], ["N", 0.1667, 0.8333, 0.1827], ["N", 0.0, 0.0, 0.1827], ["N", 0.1667, 0.3333, 0.1827], ["N", 0.3333, 0.6667, 0.1827], ["N", 0.3333, 0.1667, 0.1827], ["N", 0.5, 0.5, 0.1827], ["N", 0.6667, 0.8333, 0.1827], ["N", 0.5, 0.0, 0.1827], ["N", 0.6667, 0.3333, 0.1827], ["N", 0.8333, 0.6667, 0.1827], ["N", 0.8333, 0.1667, 0.1827], ["Ga", 0.0, 0.5, 0.2251], ["Ga", 0.1667, 0.8333, 0.2251], ["Ga", 0.0, 0.0, 0.2251], ["Ga", 0.1667, 0.3333, 0.2251], ["Ga", 0.3333, 0.6667, 0.2251], ["Ga", 0.3333, 0.1667, 0.2251], ["Ga", 0.5, 0.5, 0.2251], ["Ga", 0.6667, 0.8333, 0.2251], ["Ga", 0.5, 0.0, 0.2251], ["Ga", 0.6667, 0.3333, 0.2251], ["Ga", 0.8333, 0.6667, 0.2251], ["Ga", 0.8333, 0.1667, 0.2251], ["N", 0.1667, 0.6667, 0.2389], ["N", 0.3333, 1.0, 0.2389], ["N", 0.1667, 0.1667, 0.2389], ["N", 0.3333, 0.5, 0.2389], ["N", 0.5, 0.8333, 0.2389], ["N", 0.5, 0.3333, 0.2389], ["N", 0.6667, 0.6667, 0.2389], ["N", 0.8333, 1.0, 0.2389], ["N", 0.6667, 0.1667, 0.2389], ["N", 0.8333, 0.5, 0.2389], ["N", 0.0, 0.8333, 0.2389], ["N", 1.0, 0.3333, 0.2389], ["H", 0.3333, 1.0, 0.261], ["H", 0.1667, 0.1667, 0.261], ["H", 0.3333, 0.5, 0.261], ["H", 0.5, 0.8333, 0.261], ["H", 0.6667, 0.6667, 0.261], ["H", 0.6667, 0.1667, 0.261], ["H", 0.8333, 0.5, 0.261], ["H", 0.0, 0.8333, 0.261], ["H", 1.0, 0.3333, 0.261], ["N", 0.1935, 0.8318, 0.6511], ["Zr", 0.8539, 0.8554, 0.6732], ["O", 0.3304, 0.2091, 0.9606], ["O", 0.0118, 0.8639, 0.9153], ["O", 0.0035, 0.7077, 0.8212], ["O", 0.6426, 0.08, 0.7606], ["O", 0.7062, 0.6138, 0.8077], ["O", 0.6393, 0.3371, 0.6479], ["N", 0.2401, 0.4517, 0.7406], ["O", 0.1147, 0.6713, 0.7101], ["O", 0.3364, 0.9865, 0.6971], ["O", 0.5332, 0.2024, 0.8457], ["O", 0.2748, 0.7034, 0.7839], ["Zr", 0.9911, 0.151, 0.9364], ["O", 0.6811, 0.0781, 0.8377], ["Zr", 0.8316, 0.8057, 0.8957], ["O", 0.681, 0.8704, 0.7498], ["O", 0.6756, 0.803, 0.648], ["Zr", 0.4979, 0.0785, 0.7279], ["O", 0.2123, 0.0121, 0.7988], ["O", 0.0023, 0.3477, 0.9101], ["Zr", 0.3272, 0.3441, 0.9345], ["O", 0.2197, 0.7624, 0.8477], ["O", 0.5304, 0.8286, 0.9068], ["Zr", 0.7574, 0.3267, 0.6803], ["Zr", 0.8432, 0.2894, 0.8367], ["Zr", 0.4498, 0.3159, 0.674], ["O", 0.4778, 0.9554, 0.8683], ["O", 0.8644, 0.6893, 0.6482], ["O", 0.7079, 0.2114, 0.8934], ["O", 0.8088, 0.7199, 0.7508], ["Zr", 0.8977, 0.7702, 0.7938], ["Si", 0.5182, 0.0488, 0.8381], ["O", 0.7654, 0.2366, 0.7195], ["Si", 0.3988, 0.5325, 0.7257], ["O", 0.9857, 0.4867, 0.9585], ["O", 0.3825, 0.1235, 0.7526], ["Zr", 0.0176, 0.6635, 0.6707], ["O", 0.552, 0.7551, 0.8056], ["Zr", 0.9192, 0.6071, 0.7379], ["N", 0.0019, 0.0036, 0.9606], ["Zr", 0.1211, 0.2551, 0.7234], ["O", 0.0097, 0.4922, 0.7528], ["Zr", 0.0134, 0.6273, 0.8611], ["O", 0.0394, 0.4472, 0.8516], ["O", 0.8981, 0.0202, 0.6997], ["Zr", 0.1021, 0.3113, 0.8682], ["Zr", 0.2117, 0.8244, 0.8045], ["O", 0.1513, 0.8585, 0.9618], ["Zr", 0.2226, 0.6371, 0.7418], ["O", 0.6495, 0.6733, 0.913], ["Zr", 0.7006, 0.0149, 0.8811], ["O", 0.8452, 0.0014, 0.9062], ["O", 0.4263, 0.2904, 0.795], ["Zr", 0.6127, 0.3974, 0.8114], ["O", 0.005, 0.8326, 0.6944], ["O", 0.3756, 0.6887, 0.6489], ["O", 0.527, 0.6013, 0.7493], ["O", 0.5877, 0.7728, 0.9603], ["Si", 0.538, 0.71, 0.9284], ["O", 0.2902, 0.6821, 0.9627], ["O", 0.3933, 0.8626, 0.7431], ["O", 0.3227, 0.157, 0.6462], ["Zr", 0.3927, 0.8663, 0.673], ["Zr", 0.3494, 0.7421, 0.878], ["N", 0.4415, 0.4612, 0.6988], ["Si", 0.0134, 0.8595, 0.9503], ["O", 0.5588, 0.2539, 0.6991], ["O", 0.5447, 0.4861, 0.9583], ["O", 0.837, 0.5166, 0.6973], ["O", 0.8548, 0.2109, 0.6504], ["O", 0.7097, 0.8373, 0.8613], ["Zr", 0.8283, 0.306, 0.7642], ["O", 0.0471, 0.7584, 0.7681], ["O", 0.3818, 0.5656, 0.9232], ["Zr", 0.5057, 0.6367, 0.6715], ["O", 0.3944, 0.667, 0.708], ["Zr", 0.5062, 0.8755, 0.7798], ["O", 0.1771, 0.2478, 0.9025], ["O", 0.5018, 0.337, 0.9134], ["O", 0.1459, 0.2525, 0.8305], ["O", 0.5822, 0.9787, 0.6996], ["Zr", 0.182, 0.0033, 0.6758], ["Si", 0.6235, 0.4219, 0.9389], ["O", 0.6831, 0.732, 0.7027], ["O", 0.9188, 0.9553, 0.8007], ["O", 0.7238, 0.3023, 0.8027], ["Si", 0.0175, 0.3394, 0.6599], ["O", 0.9445, 0.1786, 0.7502], ["Si", 0.6763, 0.7287, 0.7385], ["O", 0.7611, 0.4477, 0.7583], ["Zr", 0.1696, 0.5328, 0.9374], ["O", 0.8031, 0.4428, 0.8523], ["O", 0.0305, 0.3241, 0.6944], ["O", 0.8707, 0.7148, 0.9608], ["Zr", 0.0332, 0.1592, 0.7955], ["O", 0.2302, 0.1821, 0.6985], ["O", 0.5619, 0.458, 0.8507], ["O", 0.0177, 0.9914, 0.6477], ["Zr", 0.8331, 0.3232, 0.932], ["O", 0.1837, 0.1853, 0.7656], ["N", 0.8351, 0.1746, 0.9566], ["Zr", 0.58, 0.6658, 0.8385], ["O", 0.7545, 0.4695, 0.9156], ["O", 0.8864, 0.7, 0.8701], ["Si", 0.3036, 0.1499, 0.7789], ["O", 0.4969, 0.4864, 0.6447], ["O", 0.3944, 0.6149, 0.8577], ["Zr", 0.6272, 0.3527, 0.8784], ["O", 0.9337, 0.273, 0.7998], ["N", 0.9931, 0.4793, 0.6513], ["O", 0.6645, 0.3291, 0.9603], ["N", 0.1659, 0.349, 0.9571], ["O", 0.1642, 0.6383, 0.8985], ["N", 0.4317, 0.9617, 0.809], ["Zr", 0.7622, 0.0435, 0.723], ["O", 0.146, 0.3352, 0.6448], ["O", 0.5071, 0.997, 0.6449], ["O", 0.9059, 0.1691, 0.8618]]}, "structure_after_r2scan": {"lattice_angstrom": [[9.567, 5.524, 0.0], [-9.567, 5.524, 0.0], [0.0, 0.0, 46.159]], "sites_fractional": [["Ga", 1.0, 0.4965, 0.6093], ["Ga", 0.1728, 0.8329, 0.6101], ["Ga", 0.0057, 0.0005, 0.6076], ["Ga", 0.1676, 0.3334, 0.6059], ["Ga", 0.3374, 0.6675, 0.6085], ["Ga", 0.333, 0.1631, 0.6063], ["Ga", 0.5022, 0.4975, 0.6048], ["Ga", 0.668, 0.8306, 0.6079], ["Ga", 0.5025, 0.0009, 0.606], ["Ga", 0.6653, 0.3345, 0.6081], ["Ga", 0.838, 0.6682, 0.6082], ["Ga", 0.8342, 0.1699, 0.6092], ["N", 0.1687, 0.6639, 0.595], ["N", 0.3342, 0.9979, 0.5933], ["N", 0.1682, 0.1669, 0.5933], ["N", 0.3356, 0.5014, 0.5936], ["N", 0.5038, 0.8327, 0.5936], ["N", 0.4992, 0.3297, 0.5928], ["N", 0.671, 0.6662, 0.5935], ["N", 0.8354, 0.0017, 0.5959], ["N", 0.67, 0.1698, 0.5943], ["N", 0.8347, 0.4998, 0.5947], ["N", 0.0058, 0.8338, 0.5941], ["N", 0.9988, 0.3322, 0.5931], ["Ga", 0.1667, 0.6664, 0.5524], ["Ga", 0.3326, 0.9989, 0.5514], ["Ga", 0.1667, 0.1665, 0.5513], ["Ga", 0.3332, 0.5008, 0.5514], ["Ga", 0.5003, 0.8328, 0.5515], ["Ga", 0.5, 0.3324, 0.551], ["Ga", 0.6682, 0.6672, 0.5514], ["Ga", 0.8338, 0.0008, 0.5524], ["Ga", 0.6677, 0.1676, 0.5518], ["Ga", 0.8339, 0.5002, 0.5522], ["Ga", 0.0013, 0.8332, 0.552], ["Ga", 0.9992, 0.3335, 0.5515], ["N", 0.0, 0.5, 0.5377], ["N", 0.1667, 0.8333, 0.5377], ["N", 0.0, 0.0, 0.5377], ["N", 0.1667, 0.3333, 0.5377], ["N", 0.3333, 0.6667, 0.5377], ["N", 0.3333, 0.1667, 0.5377], ["N", 0.5, 0.5, 0.5377], ["N", 0.6667, 0.8333, 0.5377], ["N", 0.5, 0.0, 0.5377], ["N", 0.6667, 0.3333, 0.5377], ["N", 0.8333, 0.6667, 0.5377], ["N", 0.8333, 0.1667, 0.5377], ["Ga", 0.0, 0.5, 0.4953], ["Ga", 0.1667, 0.8333, 0.4953], ["Ga", 0.0, 0.0, 0.4953], ["Ga", 0.1667, 0.3333, 0.4953], ["Ga", 0.3333, 0.6667, 0.4953], ["Ga", 0.3333, 0.1667, 0.4953], ["Ga", 0.5, 0.5, 0.4953], ["Ga", 0.6667, 0.8333, 0.4953], ["Ga", 0.5, 0.0, 0.4953], ["Ga", 0.6667, 0.3333, 0.4953], ["Ga", 0.8333, 0.6667, 0.4953], ["Ga", 0.8333, 0.1667, 0.4953], ["N", 0.1667, 0.6667, 0.4814], ["N", 0.3333, 1.0, 0.4814], ["N", 0.1667, 0.1667, 0.4814], ["N", 0.3333, 0.5, 0.4814], ["N", 0.5, 0.8333, 0.4814], ["N", 0.5, 0.3333, 0.4814], ["N", 0.6667, 0.6667, 0.4814], ["N", 0.8333, 1.0, 0.4814], ["N", 0.6667, 0.1667, 0.4814], ["N", 0.8333, 0.5, 0.4814], ["N", 0.0, 0.8333, 0.4814], ["N", 1.0, 0.3333, 0.4814], ["Ga", 0.1667, 0.6667, 0.439], ["Ga", 0.3333, 1.0, 0.439], ["Ga", 0.1667, 0.1667, 0.439], ["Ga", 0.3333, 0.5, 0.439], ["Ga", 0.5, 0.8333, 0.439], ["Ga", 0.5, 0.3333, 0.439], ["Ga", 0.6667, 0.6667, 0.439], ["Ga", 0.8333, 1.0, 0.439], ["Ga", 0.6667, 0.1667, 0.439], ["Ga", 0.8333, 0.5, 0.439], ["Ga", 0.0, 0.8333, 0.439], ["Ga", 1.0, 0.3333, 0.439], ["N", 0.0, 0.5, 0.4252], ["N", 0.1667, 0.8333, 0.4252], ["N", 0.0, 0.0, 0.4252], ["N", 0.1667, 0.3333, 0.4252], ["N", 0.3333, 0.6667, 0.4252], ["N", 0.3333, 0.1667, 0.4252], ["N", 0.5, 0.5, 0.4252], ["N", 0.6667, 0.8333, 0.4252], ["N", 0.5, 0.0, 0.4252], ["N", 0.6667, 0.3333, 0.4252], ["N", 0.8333, 0.6667, 0.4252], ["N", 0.8333, 0.1667, 0.4252], ["Ga", 0.0, 0.5, 0.3828], ["Ga", 0.1667, 0.8333, 0.3828], ["Ga", 0.0, 0.0, 0.3828], ["Ga", 0.1667, 0.3333, 0.3828], ["Ga", 0.3333, 0.6667, 0.3828], ["Ga", 0.3333, 0.1667, 0.3828], ["Ga", 0.5, 0.5, 0.3828], ["Ga", 0.6667, 0.8333, 0.3828], ["Ga", 0.5, 0.0, 0.3828], ["Ga", 0.6667, 0.3333, 0.3828], ["Ga", 0.8333, 0.6667, 0.3828], ["Ga", 0.8333, 0.1667, 0.3828], ["N", 0.1667, 0.6667, 0.3689], ["N", 0.3333, 1.0, 0.3689], ["N", 0.1667, 0.1667, 0.3689], ["N", 0.3333, 0.5, 0.3689], ["N", 0.5, 0.8333, 0.3689], ["N", 0.5, 0.3333, 0.3689], ["N", 0.6667, 0.6667, 0.3689], ["N", 0.8333, 1.0, 0.3689], ["N", 0.6667, 0.1667, 0.3689], ["N", 0.8333, 0.5, 0.3689], ["N", 0.0, 0.8333, 0.3689], ["N", 1.0, 0.3333, 0.3689], ["H", 0.3333, 1.0, 0.3468], ["H", 0.1667, 0.1667, 0.3468], ["H", 0.3333, 0.5, 0.3468], ["H", 0.5, 0.8333, 0.3468], ["H", 0.6667, 0.6667, 0.3468], ["H", 0.6667, 0.1667, 0.3468], ["H", 0.8333, 0.5, 0.3468], ["H", 0.0, 0.8333, 0.3468], ["H", 1.0, 0.3333, 0.3468], ["Ga", 0.996, 0.4988, 0.9993], ["Ga", 0.1632, 0.8328, 0.0002], ["Ga", 0.9978, 0.0027, 0.0015], ["Ga", 0.1652, 0.3349, 0.9984], ["Ga", 0.3289, 0.6681, 0.0003], ["Ga", 0.3273, 0.169, 0.9992], ["Ga", 0.5069, 0.5001, 0.9995], ["Ga", 0.6584, 0.8263, 0.9974], ["Ga", 0.4984, 0.0008, 0.0069], ["Ga", 0.6633, 0.3326, 0.0013], ["Ga", 0.8388, 0.6751, 0.9994], ["Ga", 0.8323, 0.1648, 0.9977], ["N", 0.1603, 0.6655, 0.0146], ["N", 0.332, 0.003, 0.0134], ["N", 0.1649, 0.1708, 0.0149], ["N", 0.3384, 0.5029, 0.0123], ["N", 0.4973, 0.8332, 0.0141], ["N", 0.4981, 0.3318, 0.0144], ["N", 0.668, 0.6676, 0.0132], ["N", 0.823, 0.995, 0.0131], ["N", 0.6672, 0.1677, 0.0137], ["N", 0.8306, 0.5017, 0.013], ["N", 0.0009, 0.8372, 0.0159], ["N", 0.9973, 0.333, 0.0136], ["Ga", 0.165, 0.6662, 0.0562], ["Ga", 0.3311, 0.0005, 0.0566], ["Ga", 0.1663, 0.1677, 0.0563], ["Ga", 0.3338, 0.4995, 0.0553], ["Ga", 0.5002, 0.8316, 0.0567], ["Ga", 0.4993, 0.3333, 0.0563], ["Ga", 0.6673, 0.667, 0.0556], ["Ga", 0.8315, 0.9991, 0.0554], ["Ga", 0.6692, 0.1684, 0.0567], ["Ga", 0.8341, 0.5015, 0.0557], ["Ga", 0.9998, 0.8337, 0.0568], ["Ga", 0.0002, 0.3334, 0.0556], ["N", 0.0, 0.5, 0.0701], ["N", 0.1667, 0.8333, 0.0701], ["N", 0.0, 0.0, 0.0701], ["N", 0.1667, 0.3333, 0.0701], ["N", 0.3333, 0.6667, 0.0701], ["N", 0.3333, 0.1667, 0.0701], ["N", 0.5, 0.5, 0.0701], ["N", 0.6667, 0.8333, 0.0701], ["N", 0.5, 0.0, 0.0701], ["N", 0.6667, 0.3333, 0.0701], ["N", 0.8333, 0.6667, 0.0701], ["N", 0.8333, 0.1667, 0.0701], ["Ga", 0.0, 0.5, 0.1125], ["Ga", 0.1667, 0.8333, 0.1125], ["Ga", 0.0, 0.0, 0.1125], ["Ga", 0.1667, 0.3333, 0.1125], ["Ga", 0.3333, 0.6667, 0.1125], ["Ga", 0.3333, 0.1667, 0.1125], ["Ga", 0.5, 0.5, 0.1125], ["Ga", 0.6667, 0.8333, 0.1125], ["Ga", 0.5, 0.0, 0.1125], ["Ga", 0.6667, 0.3333, 0.1125], ["Ga", 0.8333, 0.6667, 0.1125], ["Ga", 0.8333, 0.1667, 0.1125], ["N", 0.1667, 0.6667, 0.1264], ["N", 0.3333, 1.0, 0.1264], ["N", 0.1667, 0.1667, 0.1264], ["N", 0.3333, 0.5, 0.1264], ["N", 0.5, 0.8333, 0.1264], ["N", 0.5, 0.3333, 0.1264], ["N", 0.6667, 0.6667, 0.1264], ["N", 0.8333, 1.0, 0.1264], ["N", 0.6667, 0.1667, 0.1264], ["N", 0.8333, 0.5, 0.1264], ["N", 0.0, 0.8333, 0.1264], ["N", 1.0, 0.3333, 0.1264], ["Ga", 0.1667, 0.6667, 0.1688], ["Ga", 0.3333, 1.0, 0.1688], ["Ga", 0.1667, 0.1667, 0.1688], ["Ga", 0.3333, 0.5, 0.1688], ["Ga", 0.5, 0.8333, 0.1688], ["Ga", 0.5, 0.3333, 0.1688], ["Ga", 0.6667, 0.6667, 0.1688], ["Ga", 0.8333, 1.0, 0.1688], ["Ga", 0.6667, 0.1667, 0.1688], ["Ga", 0.8333, 0.5, 0.1688], ["Ga", 0.0, 0.8333, 0.1688], ["Ga", 1.0, 0.3333, 0.1688], ["N", 0.0, 0.5, 0.1827], ["N", 0.1667, 0.8333, 0.1827], ["N", 0.0, 0.0, 0.1827], ["N", 0.1667, 0.3333, 0.1827], ["N", 0.3333, 0.6667, 0.1827], ["N", 0.3333, 0.1667, 0.1827], ["N", 0.5, 0.5, 0.1827], ["N", 0.6667, 0.8333, 0.1827], ["N", 0.5, 0.0, 0.1827], ["N", 0.6667, 0.3333, 0.1827], ["N", 0.8333, 0.6667, 0.1827], ["N", 0.8333, 0.1667, 0.1827], ["Ga", 0.0, 0.5, 0.2251], ["Ga", 0.1667, 0.8333, 0.2251], ["Ga", 0.0, 0.0, 0.2251], ["Ga", 0.1667, 0.3333, 0.2251], ["Ga", 0.3333, 0.6667, 0.2251], ["Ga", 0.3333, 0.1667, 0.2251], ["Ga", 0.5, 0.5, 0.2251], ["Ga", 0.6667, 0.8333, 0.2251], ["Ga", 0.5, 0.0, 0.2251], ["Ga", 0.6667, 0.3333, 0.2251], ["Ga", 0.8333, 0.6667, 0.2251], ["Ga", 0.8333, 0.1667, 0.2251], ["N", 0.1667, 0.6667, 0.2389], ["N", 0.3333, 1.0, 0.2389], ["N", 0.1667, 0.1667, 0.2389], ["N", 0.3333, 0.5, 0.2389], ["N", 0.5, 0.8333, 0.2389], ["N", 0.5, 0.3333, 0.2389], ["N", 0.6667, 0.6667, 0.2389], ["N", 0.8333, 1.0, 0.2389], ["N", 0.6667, 0.1667, 0.2389], ["N", 0.8333, 0.5, 0.2389], ["N", 0.0, 0.8333, 0.2389], ["N", 1.0, 0.3333, 0.2389], ["H", 0.3333, 1.0, 0.261], ["H", 0.1667, 0.1667, 0.261], ["H", 0.3333, 0.5, 0.261], ["H", 0.5, 0.8333, 0.261], ["H", 0.6667, 0.6667, 0.261], ["H", 0.6667, 0.1667, 0.261], ["H", 0.8333, 0.5, 0.261], ["H", 0.0, 0.8333, 0.261], ["H", 1.0, 0.3333, 0.261], ["N", 0.1923, 0.8296, 0.6514], ["Zr", 0.8524, 0.8522, 0.673], ["O", 0.3283, 0.2043, 0.9608], ["O", 0.0134, 0.869, 0.9152], ["O", 0.0036, 0.7134, 0.8221], ["O", 0.642, 0.075, 0.7606], ["O", 0.7087, 0.6136, 0.8077], ["O", 0.6412, 0.336, 0.6479], ["N", 0.238, 0.4486, 0.7404], ["O", 0.111, 0.6681, 0.7104], ["O", 0.3353, 0.9843, 0.6973], ["O", 0.5348, 0.198, 0.8461], ["O", 0.2747, 0.7008, 0.7838], ["Zr", 0.9865, 0.144, 0.9364], ["O", 0.6792, 0.0701, 0.8375], ["Zr", 0.83, 0.7996, 0.896], ["O", 0.6812, 0.8664, 0.7498], ["O", 0.6742, 0.8007, 0.6479], ["Zr", 0.4977, 0.0754, 0.728], ["O", 0.2128, 0.0114, 0.7986], ["O", 0.0005, 0.3435, 0.9105], ["Zr", 0.323, 0.3376, 0.9348], ["O", 0.2183, 0.7554, 0.8472], ["O", 0.5271, 0.8226, 0.907], ["Zr", 0.7572, 0.3212, 0.6802], ["Zr", 0.8391, 0.2813, 0.837], ["Zr", 0.4506, 0.3141, 0.674], ["O", 0.4767, 0.9509, 0.8682], ["O", 0.8633, 0.6858, 0.6482], ["O", 0.7073, 0.2074, 0.8932], ["O", 0.8074, 0.7153, 0.7506], ["Zr", 0.8973, 0.7693, 0.7936], ["Si", 0.5174, 0.0439, 0.838], ["O", 0.7622, 0.2326, 0.72], ["Si", 0.3968, 0.5284, 0.7256], ["O", 0.9837, 0.4827, 0.9585], ["O", 0.3859, 0.1245, 0.7527], ["Zr", 0.0152, 0.6595, 0.671], ["O", 0.5503, 0.7522, 0.8061], ["Zr", 0.9153, 0.6002, 0.7384], ["N", 0.0012, 0.0026, 0.9613], ["Zr", 0.121, 0.2527, 0.7233], ["O", 0.0072, 0.4872, 0.7531], ["Zr", 0.0115, 0.6207, 0.8605], ["O", 0.0358, 0.4393, 0.8516], ["O", 0.896, 0.0152, 0.6996], ["Zr", 0.0987, 0.3046, 0.8684], ["Zr", 0.2112, 0.8221, 0.8043], ["O", 0.151, 0.8578, 0.9618], ["Zr", 0.2203, 0.6342, 0.7417], ["O", 0.6486, 0.6693, 0.9138], ["Zr", 0.6976, 0.0079, 0.881], ["O", 0.8394, 0.9946, 0.907], ["O", 0.4293, 0.2889, 0.7956], ["Zr", 0.6192, 0.3973, 0.8103], ["O", 0.0038, 0.8305, 0.6943], ["O", 0.3739, 0.6873, 0.649], ["O", 0.5257, 0.5976, 0.7491], ["O", 0.5831, 0.767, 0.9607], ["Si", 0.5352, 0.7051, 0.9286], ["O", 0.286, 0.6757, 0.9628], ["O", 0.3919, 0.8598, 0.7429], ["O", 0.321, 0.1547, 0.6465], ["Zr", 0.3931, 0.8657, 0.673], ["Zr", 0.3476, 0.7381, 0.8776], ["N", 0.4412, 0.4594, 0.6985], ["Si", 0.014, 0.8601, 0.9502], ["O", 0.5585, 0.2489, 0.6986], ["O", 0.5424, 0.4802, 0.9588], ["O", 0.8363, 0.5107, 0.6976], ["O", 0.8536, 0.2093, 0.6503], ["O", 0.7094, 0.8311, 0.8617], ["Zr", 0.8272, 0.3003, 0.7647], ["O", 0.0454, 0.7517, 0.7683], ["O", 0.3797, 0.5598, 0.9237], ["Zr", 0.5036, 0.6338, 0.6713], ["O", 0.3937, 0.6638, 0.7079], ["Zr", 0.5051, 0.8706, 0.7796], ["O", 0.1722, 0.2414, 0.9031], ["O", 0.4988, 0.3317, 0.9134], ["O", 0.1423, 0.2445, 0.8311], ["O", 0.5821, 0.9753, 0.6997], ["Zr", 0.1806, 0.0005, 0.6762], ["Si", 0.6193, 0.415, 0.9391], ["O", 0.6818, 0.7282, 0.7025], ["O", 0.9171, 0.9531, 0.8006], ["O", 0.7206, 0.2917, 0.8028], ["Si", 0.0169, 0.3373, 0.6599], ["O", 0.9439, 0.1749, 0.75], ["Si", 0.675, 0.7245, 0.7383], ["O", 0.758, 0.4434, 0.7601], ["Zr", 0.1667, 0.5282, 0.9372], ["O", 0.8004, 0.4373, 0.8512], ["O", 0.0256, 0.3191, 0.6944], ["O", 0.8714, 0.7151, 0.9607], ["Zr", 0.0345, 0.1565, 0.7954], ["O", 0.2293, 0.1795, 0.6989], ["O", 0.5634, 0.4543, 0.85], ["O", 0.0163, 0.9894, 0.6477], ["Zr", 0.8295, 0.318, 0.9317], ["O", 0.187, 0.1862, 0.7657], ["N", 0.8327, 0.1711, 0.9568], ["Zr", 0.5792, 0.6608, 0.8384], ["O", 0.751, 0.4633, 0.9161], ["O", 0.8818, 0.6858, 0.8722], ["Si", 0.3064, 0.15, 0.779], ["O", 0.4967, 0.4847, 0.6447], ["O", 0.3962, 0.6111, 0.8584], ["Zr", 0.6243, 0.3493, 0.8781], ["O", 0.9329, 0.2681, 0.8001], ["N", 0.9934, 0.4774, 0.6514], ["O", 0.6604, 0.3219, 0.9604], ["N", 0.1634, 0.3448, 0.9574], ["O", 0.162, 0.6328, 0.8981], ["N", 0.4307, 0.9573, 0.8088], ["Zr", 0.7618, 0.0404, 0.7231], ["O", 0.1458, 0.3333, 0.6449], ["O", 0.5074, 0.9975, 0.6452], ["O", 0.9025, 0.1622, 0.8626]]}, "definitions": "The barrier for holes is the channel's valence edge less the insulator's, and that for electrons is the insulator's conduction edge less the channel's. By our own rule, the glass's valence edge passes over one filled level for every 20 anions, which in oxides usually puts it 0.2 to 0.7 eV under the highest, and with nitrogen can put it further. Its conduction edge passes over up to as many empty levels that are spread over fewer than ten atoms.", "notes_on_the_results": {"known_limit": "Against 12 measured cases on GaN and SiC, ten of this method's conduction edges were within about 0.8 eV, as often high as low. MgO's was about 3 eV too low, and that of an oxide of Al and Ti 1.5 eV too high. So a change in the barrier for electrons between insulators was no better than predicting none. "}, "run_times": ["r²SCAN and HSE06 on the channel's crystal (4 atoms): 11 s on 16 vCPUs (Intel Xeon).", "melt, quench and vibrations of the glass with PET-MAD, 6 runs (102 atoms): 1,343 to 1,429 s each on 4 vCPUs (AMD EPYC).", "r²SCAN relaxation of the glass in the DFT code, 6 runs (102 atoms): 193 to 798 s each on 16 vCPUs (AMD EPYC, Intel Xeon).", "levels of the glass in the DFT code, once with HSE06 and twice with dielectric-dependent PBE0, 6 runs (102 atoms): 221 to 523 s each on 16 vCPUs (AMD EPYC, Intel Xeon).", "melt and quench of the insulator on the channel with PET-MAD, 10 runs (287 atoms): 958 to 1,944 s each on 16 vCPUs (AMD EPYC).", "r²SCAN relaxation of the stack in the DFT code, 10 runs (377 atoms): 375 to 683 s each on 16 vCPUs (AMD EPYC)."]}